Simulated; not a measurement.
{"formula": "B4C", "space_group": "R-3m", "property": "large polarons", "method": {"name": "r²SCAN, by Fröhlich's model and Feynman's solution of it, from the band masses, the Born charges and the vibrations at Γ", "program": "dft", "known_error": "In our tests on six simple semiconductors and halides, the electrons' coupling lay within 20% of the value that follows from measurements in five (listed by Devreese, arXiv:cond-mat/0004497) and was half of it in CuCl (whose measured phonon we took from memory), and holes, edges of d or f bands and compounds of Pb, Bi or Po weren't tested."}, "notes": ["Masses are in electron masses, at the polar phonons' energy from each band edge, and α is the Fröhlich coupling. The model leaves out short-range forces, which can trap a carrier whatever its α.", "Here k is in the reciprocal vectors of the cell that is given.", "The remaining notes are on the crystal's structure and ground state.", "A real form can lie above another if it is made at high pressure or temperature. DFT can also misrank two forms, as r²SCAN puts rutile above anatase, and hcp Co above bcc.", "The gap in r²SCAN is typically 20 to 30% too narrow, by our tests."], "values": {"electron_frohlich_coupling": 0.148, "electron_polaron_binding_meV": 18, "electron_polaron_mass_m_e": 1.5, "hole_frohlich_coupling": 0.135, "hole_polaron_binding_meV": 16, "hole_polaron_mass_m_e": 0.83, "mean_longitudinal_polar_phonon_meV": 123}, "structure": {"cell": {"a": 5.632, "c": 12.076}, "sites": [["B", "18h", 0.1079, 0.8921, 0.3861], ["B", "18h", 0.166, 0.834, 0.1404], ["C", "3a", 0, 0, 0], ["C", "6c", 0, 0, 0.1098]], "relaxed_in": "r²SCAN", "starting_structure": "a calculated one from the Alexandria database"}, "ground_state": {"method": "r²SCAN", "program": "dft", "energy_above_hull_meV_per_atom": 78, "magnetic_order": "none"}, "notes_on_the_results": {"notes": ["ε∞ is 7.84 and ε₀ is 8.74, and 1/ε∞ − 1/ε₀, as a mean over directions, is 0.0128. The longitudinal polar modes that screen most lie between 90 and 219 meV.", "Electrons, at a point near k = (0.54, 0, 0.17): the conductivity mass is 1.5, and α uses ⟨√m⟩² = 1.2. Summed over the polar modes, α is 0.15, and with a mean phonon of 123 meV the length √(ħ/2mω) is 5.2 Å. That is only a few atomic spacings, so the model's values are rough. The polaron is bound by 18.3 meV, and its mass is 1.5.", "Holes, at a point near k = (0.33, 0, 0.29): the conductivity mass is 0.81, and α uses ⟨√m⟩² = 1.0. Summed over the polar modes, α is 0.13, and with a mean phonon of 121 meV the length √(ħ/2mω) is 5.6 Å. That is only a few atomic spacings, so the model's values are rough. The polaron is bound by 16.4 meV, and its mass is 0.83. With the band's anisotropy, the coupling adds to the polaron's mass, to first order, as α = 0.20 would in a round band. By direction and band, the masses run from about 0.32 to 10 or more, so one mass stands for them only roughly.", "Each band within 0.12 eV of an edge is calculated out to 0.4 Å⁻¹ from it, and interpolated smoothly between the calculated directions. The conductivity mass is from the carriers' mean squared speed in those bands, by Boltzmann's weights. Their kT is set to two fifths of the phonons' energy, so that a parabolic band's current would be carried at that energy.", "For the coupling and the range of masses, a band is taken as a parabola in each direction, which understates α and the polaron's mass where it flattens further out. Where it doesn't reach the phonons' energy, the parabola is fitted where it comes nearest to that, and is rough. In the coupling, a split-off band counts by its Boltzmann factor at 300 K, or is left out if it's over 0.04 eV away and flat in some direction. A polaron's mass is the conductivity mass times the factor that Feynman's whole solution gives for the ellipsoid that best fits its band.", "The remaining notes are on the crystal's structure and ground state.", "The crystal lies 78 meV per atom above another structure of this formula, one from the Materials Project in space group Cm."]}, "run_times": {"this_property": ["r²SCAN DFPT Γ-point phonons, permittivity and Born charges with their ground state (15 atoms, 175 k-points, further k-points of its own for the field's response): 18 s on 16 vCPUs (AMD EPYC).", "r²SCAN single point with band energies, 2 runs (15 atoms, 80 k-points): 6 s (bands at 204 k-points) and 6 s (bands at 203 k-points) on 16 vCPUs (AMD EPYC).", "r²SCAN single point with band energies, 2 runs (15 atoms, 80 k-points, bands at 1 k-point): 5 s each on 4 vCPUs (AMD EPYC).", "Together these used 8.7 vCPU-minutes."]}}